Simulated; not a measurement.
{"series": "cyclo[CH(O)CHCH2CH2CHCH]* + O* → cyclo[CH(O)CHCH2CHCHCH]* + OH*, on the clean faces of conductors", "what_changes": "the face", "about": "These values are gathered from the members' own records, and the series may have further members that aren't given here. A pair of members is compared in the methods that have both. The methods disagree on it if two put it in opposite orders, each by more than any stated margin, and it's otherwise too close to tell if one is within that margin. Signs are counted likewise. A percentage is null where the mean size is within the margin. Agreement between methods doesn't show that they're right.", "quantities": [{"quantity": "the reaction's energy, in eV", "methods_and_checks": ["Plane-wave PAW DFT. rev-vdW-DF2 made the structures and vibrations, from starts that learned potentials proposed, and r²SCAN+rVV10, optB88-vdW and RPBE are single points on those structures. optB88-vdW is close kin to rev-vdW-DF2, so their agreement shows little, and RPBE has no dispersion, so it binds large fragments too weakly. A star marks what is adsorbed. Each fragment is alone in its cell on a clean face, where a film that grows is crowded and rough. Energies are electronic, with no zero-point energy unless they say so. Against 9 binding energies of H, O and small molecules on Ru, Rh and Ir, derived from measurements, the mean absolute error was 0.33 eV (29% of the mean size) in rev-vdW-DF2, 0.49 (43%) in r²SCAN+rVV10, 0.33 (29%) in optB88-vdW and 0.29 (25%) in RPBE. In rev-vdW-DF2, all of them were too strong. RPBE's error is mostly that of NH₃ and two alkanes, which it binds too weakly or not at all. In rev-vdW-DF2, 7 differences between them of over 0.2 eV (0.61 on average) were 25% off, and 100% had the right sign. So rev-vdW-DF2 missed our pass mark (0.2 eV and 25%, with differences under 50% off and 85% right in sign). Trends between faces are barely tested. No measured case had a halogen, a precursor or a large ligand, or was on Mo or a compound."], "members": [{"member": "Ir(111)", "rev-vdW-DF2": -0.45, "r²SCAN+rVV10": -0.49, "optB88-vdW": -0.39, "RPBE": -0.36}, {"member": "Ir(211)", "rev-vdW-DF2": -0.47, "r²SCAN+rVV10": -0.58, "optB88-vdW": -0.38, "RPBE": -0.15}, {"member": "Rh(211)", "rev-vdW-DF2": -0.66, "r²SCAN+rVV10": -0.74, "optB88-vdW": -0.63, "RPBE": -0.55}], "agreement": {"margin": 0.05, "all methods but RPBE": {"on_each_member's_sign": {"agree": 3, "disagree": 0}, "on_each_pair's_order": {"agree": 2, "disagree": 0, "too_close_to_tell": 1}}, "all methods": {"on_each_member's_sign": {"agree": 3, "disagree": 0}, "on_each_pair's_order": {"agree": 2, "disagree": 1}}, "r²SCAN+rVV10 against rev-vdW-DF2": {"on_each_member's_sign": {"agree": 3, "disagree": 0}, "on_each_pair's_order": {"agree": 2, "disagree": 0, "too_close_to_tell": 1}, "mean_difference": -0.0767, "mean_absolute_difference_as_percent_of_the_mean_size": 14.6, "mean_absolute_difference_in_changes_between_members_as_percent_of_their_mean_size": 33.3}, "optB88-vdW against rev-vdW-DF2": {"on_each_member's_sign": {"agree": 3, "disagree": 0}, "on_each_pair's_order": {"agree": 2, "disagree": 0, "too_close_to_tell": 1}, "mean_difference": 0.06, "mean_absolute_difference_as_percent_of_the_mean_size": 11.4, "mean_absolute_difference_in_changes_between_members_as_percent_of_their_mean_size": 28.6}, "RPBE against rev-vdW-DF2": {"on_each_member's_sign": {"agree": 3, "disagree": 0}, "on_each_pair's_order": {"agree": 2, "disagree": 0, "too_close_to_tell": 1}, "mean_difference": 0.173, "mean_absolute_difference_as_percent_of_the_mean_size": 32.9, "mean_absolute_difference_in_changes_between_members_as_percent_of_their_mean_size": 109.5}}}, {"quantity": "the barrier, as the rise from the reactants to the highest of them, the top and the products, in eV", "methods_and_checks": ["Plane-wave PAW DFT. rev-vdW-DF2 made the structures and vibrations, from starts that learned potentials proposed, and r²SCAN+rVV10, optB88-vdW and RPBE are single points on those structures. optB88-vdW is close kin to rev-vdW-DF2, so their agreement shows little, and RPBE has no dispersion, so it binds large fragments too weakly. A star marks what is adsorbed. Each fragment is alone in its cell on a clean face, where a film that grows is crowded and rough. Energies are electronic, with no zero-point energy unless they say so. Against 15 barriers of small molecules on Ru, Rh, Ir and NiAl, derived from measurements (three are those of functionals that match molecular beams, one of them RPBE), the mean absolute error was 0.41 eV (46% of the mean size) in rev-vdW-DF2, 0.50 (55%) in r²SCAN+rVV10, 0.35 (39%) in optB88-vdW and 0.16 (18%) in RPBE. On average rev-vdW-DF2 put the 7 from the gas 0.56 eV (77%) too low, the 5 splittings on the surface 0.29 eV (31%) too low and the 3 recombinations 0.28 eV (22%) too high. In rev-vdW-DF2, 29 differences between them of over 0.2 eV (0.87 on average) were 58% off, and 86% had the right sign. So rev-vdW-DF2 missed our pass mark (0.2 eV and 25%, with differences under 50% off and 85% right in sign). RPBE met it. Trends between faces are barely tested. No measured case had a halogen, a precursor or a large ligand, or was on Mo or a silicide."], "members": [{"member": "Ir(111)", "r²SCAN+rVV10": 1.33, "optB88-vdW": 1.2}, {"member": "Ir(211)", "rev-vdW-DF2": 1.39, "r²SCAN+rVV10": 1.35, "optB88-vdW": 1.5, "RPBE": 1.71}, {"member": "Rh(211)", "rev-vdW-DF2": 0.97, "r²SCAN+rVV10": 1.01, "optB88-vdW": 1.01, "RPBE": 1.25}]}]}